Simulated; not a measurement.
{"formula": "C6H8CaN2O8S2", "space_group": "P-1", "property": "relaxed structure and formation energy", "method": {"name": "r²SCAN+rVV10", "program": "dft", "known_error": "On molecular and organic crystals with hydrogen in our tests, none with a Hubbard U, it put 14 formation energies 0.1 eV per atom below their measured enthalpies, and made volumes 5% too small, on average. Its competing phases and elements may have used any of our builds. Put on one zero, their energies agreed within 0.13 meV per atom in nine of ten, but about one magnetic run in fifty ended in another state."}, "notes": ["The hull is built from a list of measured and predicted phases of these elements, in the same method. Most of those were relaxed by a learned potential and then loosely by DFT, which in a few left the potential's cell as it was.", "The formation energy leaves out zero-point energy, which matters with so much hydrogen.", "An organic compound can lie far above the hull and still keep, since its bonds change only over high barriers.", "The groups are judged by their atoms' distances, and leave out bonds to metals.", "A label such as C1 counts that element's sites, in the structure's order.", "The formation energy is relative to fcc Ca, graphite, O₂ molecules, N₂ molecules, H₂ molecules and orthorhombic S₈.", "Our list of phases has no other structure of this formula, so none was compared.", "The relaxed crystal is itself among the listed phases, one from the Materials Project.", "The gap in r²SCAN+rVV10 is typically 20 to 30% too narrow, by our tests."], "structure": {"cell": {"a": 6.984, "b": 7.857, "c": 11.373, "alpha": 93.37, "beta": 100.05, "gamma": 110.93}, "sites": [["Ca", "2i", 0.0666, 0.2164, 0.422], ["C", "2i", 0.0059, 0.5396, 0.9464], ["C", "2i", 0.1647, 0.2247, 0.7172], ["C", "2i", 0.2181, 0.7314, 0.1299], ["C", "2i", 0.3001, 0.3335, 0.8333], ["C", "2i", 0.3645, 0.8868, 0.2219], ["C", "2i", 0.4752, 0.4359, 0.0404], ["O", "2i", 0.0766, 0.0553, 0.7184], ["O", "2i", 0.1527, 0.3143, 0.6299], ["O", "2i", 0.2184, 0.7022, 0.664], ["O", "2i", 0.2376, 0.0062, 0.5031], ["O", "2i", 0.2403, 0.5394, 0.4413], ["O", "2i", 0.2792, 0.2686, 0.2814], ["O", "2i", 0.3944, 0.8544, 0.3298], ["O", "2i", 0.4449, 0.0384, 0.1846], ["N", "2i", 0.1129, 0.5679, 0.1562], ["N", "2i", 0.4261, 0.5065, 0.8434], ["H", "2i", 0.2021, 0.5794, 0.6837], ["H", "2i", 0.2644, 0.6148, 0.5174], ["H", "2i", 0.2657, 0.6236, 0.3811], ["H", "2i", 0.2777, 0.9507, 0.4369], ["H", "2i", 0.3145, 0.1746, 0.2408], ["H", "2i", 0.3427, 0.7908, 0.7208], ["H", "2i", 0.3652, 0.054, 0.5676], ["H", "2i", 0.3865, 0.3825, 0.2709], ["S", "2i", 0.1779, 0.7642, 0.9784], ["S", "2i", 0.296, 0.2298, 0.9639]], "relaxed_in": "r²SCAN+rVV10", "before_relaxation": {"source": "a calculated one from the Materials Cloud three-dimensional crystals database, as copied in the data set Massive Atomic Diversity", "space_group": "P-1", "cell": {"a": 7.07, "b": 7.868, "c": 11.55, "alpha": 93.83, "beta": 100.2, "gamma": 111.98}, "sites": [["Ca", "2i", 0.0695, 0.2187, 0.4221], ["C", "2i", 0.013, 0.542, 0.9484], ["C", "2i", 0.1689, 0.2306, 0.7146], ["C", "2i", 0.2174, 0.7276, 0.1358], ["C", "2i", 0.3037, 0.3382, 0.8309], ["C", "2i", 0.3622, 0.8822, 0.2302], ["C", "2i", 0.4666, 0.4351, 0.0385], ["O", "2i", 0.0796, 0.0587, 0.7137], ["O", "2i", 0.1575, 0.3222, 0.6296], ["O", "2i", 0.2166, 0.6993, 0.6561], ["O", "2i", 0.238, 0.0094, 0.5032], ["O", "2i", 0.2395, 0.5399, 0.4433], ["O", "2i", 0.2757, 0.2655, 0.2809], ["O", "2i", 0.3893, 0.8478, 0.3365], ["O", "2i", 0.4452, 0.0377, 0.1966], ["N", "2i", 0.1015, 0.5621, 0.1562], ["N", "2i", 0.4417, 0.5102, 0.8451], ["H", "2i", 0.1977, 0.573, 0.6741], ["H", "2i", 0.2553, 0.6153, 0.5194], ["H", "2i", 0.271, 0.6277, 0.385], ["H", "2i", 0.2758, 0.9493, 0.4377], ["H", "2i", 0.3125, 0.1671, 0.246], ["H", "2i", 0.3463, 0.7914, 0.7116], ["H", "2i", 0.3695, 0.0605, 0.5667], ["H", "2i", 0.3821, 0.3786, 0.2635], ["S", "2i", 0.1933, 0.7666, 0.9878], ["S", "2i", 0.28, 0.2318, 0.9577]]}}, "values": {"formation_energy_eV_per_atom": -0.912, "energy_above_hull_meV_per_atom": 143, "cohesive_energy_eV_per_atom": 4.83, "band_gap_eV": 2.84, "gap_is_direct": false, "least_direct_gap_eV": 2.87, "density_g_per_cm3": 1.99, "volume_Å3_per_atom": 10.54, "magnetic_order": "none", "covalent_groups_of_non_metals_per_formula_unit": {"C6N2O4S2": 1, "H2O": 4}, "dimensions_of_bonding": 1, "is_polar": false, "nearest_neighbours_Å": {"O–H": 0.97, "C–O": 1.25, "C–N": 1.31, "C–S": 1.72, "Ca–O": 2.32}, "neighbours": {"Ca": "7 O at 2.32 to 2.54 Å", "C1, C3, C4 and C6": "1 N at 1.31 to 1.35 Å, 1 C at 1.40 to 1.49 Å (N–C–C 117 to 124°) and 1 S at 1.72 to 1.75 Å", "C2 and C5": "2 O at 1.25 to 1.26 Å (126 to 128° apart) and 1 C at 1.49 Å", "O1 and O2": "1 C at 1.25 to 1.26 Å and 1 Ca at 2.35 to 2.37 Å", "O3, O5 and O6": "2 H at 0.97 to 0.99 Å (103 to 108° apart) and 1 Ca at 2.32 to 2.37 Å", "O4": "2 H at 0.98 and 0.99 Å (105° apart) and 2 Ca at 2.49 and 2.54 Å (Ca–O–Ca 99°)", "O7 and O8": "1 C at 1.26 Å", "N1 and N2": "2 C at 1.31 to 1.35 Å (109° apart)", "H1": "1 O at 0.97 Å, facing 1 O at 2.02 Å (O–H···O 150°)", "H2, H3, H4 and H5": "1 O at 0.97 to 0.98 Å, facing 1 O at 1.79 to 1.89 Å (O–H···O 154 to 171°)", "H6 and H7": "1 O at 0.99 Å, facing 1 O at 1.74 to 1.75 Å (O–H···O 174 to 175°)", "H8": "1 O at 0.97 Å, facing 1 N at 2.02 Å (O–H···N 142°)", "S1 and S2": "2 C at 1.72 to 1.75 Å (88° apart)"}, "shortest_distances_of_other_pairs_Å": {"Ca–Ca": 3.82}, "lowest_mixture_of_other_formulas": [{"formula": "(NH4)2SO4", "space_group": "Pna2_1", "share_of_atoms": 0.556, "formation_energy_eV_per_atom": -0.92, "structure_is_from": "the Materials Project"}, {"formula": "CaSO4", "space_group": "Cmcm", "share_of_atoms": 0.222, "formation_energy_eV_per_atom": -2.445, "structure_is_from": "the Materials Project"}, {"formula": "C", "share_of_atoms": 0.222}], "energy_above_that_mixture_meV_per_atom": 143}, "notes_on_the_results": {"notes": ["DFT reaches this structure both by itself and after a learned potential has taken the relaxation's first steps. No distortion of lower symmetry was looked for, except any that an order of spins or orbitals brings, so the crystal may be unstable against one.", "Through its 7 O, Ca shares an edge with 1 Ca. That count leaves out C, N and S.", "The strongest bonds, judged by their lengths, form chains and separate C₆O₄N₂S₂ groups, and the shortest contact between those is O–H at 1.74 Å. Between atoms other than H it is O–O at 2.72 Å.", "No moments survive from a start with parallel spins.", "The band gap is indirect, from a point near k = (0.2, 0.25, −0.5) to the zone-boundary point k = (0, 0, 0.5). The least direct gap lies at the zone-boundary point k = (0, 0, 0.5). Here k is in the reciprocal axes of the conventional cell."]}, "run_times": {"relaxation_and_ground_state": ["The learned potential PET-MAD, first guess at the structure, which DFT may not use (54 atoms): 42 s on 4 vCPUs (AMD EPYC).", "r²SCAN+rVV10 single point, 2 runs (54 atoms, 18 k-points, spin-polarised): 16 to 18 s each on 16 vCPUs (AMD EPYC).", "r²SCAN+rVV10 relaxation, 3 runs (54 atoms): from 14 s (12 k-points, 10 steps) to 30 s (80 k-points, 2 steps) on 16 vCPUs (AMD EPYC), summing to 67 s.", "r²SCAN+rVV10 single point with band energies, 2 runs (54 atoms, 18 k-points): 21 s (bands at 38 k-points) and 35 s (bands at 104 k-points) on 16 vCPUs (AMD EPYC).", "Together these used 45 vCPU-minutes."]}}